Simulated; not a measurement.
{"film": "amorphous In–Ga oxide (In:Ga = 1:2)", "defect": "an oxygen vacancy", "method": "Plane-wave PAW DFT in VASP 6.6.1, with the potentials In_d, Ga_d_GW, Zn, O and H, at 450 eV, in a periodic amorphous cell of about 72 metal atoms, made self-consistent at the one k-point (¼, ¼, ¼). Each run begins with a rough one in PBEsol, which in a charged cell gives a BRMIX warning, as it starts from neutral atoms. Every run is a single point at a structure that r²SCAN relaxed in our DFT code, in a cell that a learned potential had quenched. A defect's structure is a minimum from a search about one site. It needn't be the lowest there, nor its charge the stable one. The cell has one defect for about 100 O, and a uniform background cancels any charge. Its O are matched to the perfect film's by the least movement, which also names any vacant site, and a distance from the defect is from the nearest of that site and its H. r²SCAN and LAK are meta-GGAs, and HSE06 is a screened hybrid. A hyperfine coupling, as ESR or ENDOR sees it, is between the cell's one unpaired electron and a nucleus, with the atoms at rest, scalar relativity and no spin–orbit coupling. It has an isotropic (Fermi contact) part and a dipolar one, and its principal values include both. The core's polarisation is included for O, and left out for the metals. The nuclear g-factors are 5.586 for ¹H, −0.758 for ¹⁷O, 1.231 for ¹¹⁵In, 1.344 for ⁶⁹Ga and 0.350 for ⁶⁷Zn, from PySCF's table. An atom's spin is that within its own sphere, so the atoms' spins add up to less than one, and H's small sphere holds only about 37% of a neutral H atom's. The spread is the share of the atoms over which the spin lies, by the participation ratio of their spins' sizes. The pattern's standard deviation is that in field of all the ESR lines together, resolved splittings included, from the couplings of all the cell's In, Ga and H, taken as those isotopes, over all directions, at a g of 2 and in a much greater field. It isn't one line's width, and where one nucleus gives most of it, ESR may see separate lines. In, Ga and Zn count as bonded to O within 2.65, 2.35 and 2.5 Å, and to H within 2.45, 2.2 and 2.25, and H to O within 1.3.", "film's_making": "The film is modelled by 8 cubic, periodic and stoichiometric cells of 180 atoms, with no surface and no hydrogen of their own. A learned potential cooled each from a melt, at 10 K/ps from 1,900 to 700 K, at no pressure. r²SCAN relaxed the cells to zero pressure, though a cube keeps a shear stress of about 1 GPa, and aged them: it put a vacancy (neutral, and +2) or a proton at each O, or a hydride beside each metal atom, relaxed, undid that and relaxed again, and kept any form that was over 0.04 eV lower with no O–O or metal–metal bond. A wider search can still find lower ones. A sputtered or ALD film isn't made so, and its structure may differ.", "known_errors": "Such a form is almost never the stable one, and many sites have none. Of about 2,100, 99% lay over the mean of the two neighbouring charges in HSE06, and a neutral H atom by 1.7 to 3.2 eV. In eight small radicals in r²SCAN, each element's largest principal values were on average within 3% of those of PySCF with all electrons. In another, whose spin lies in a p orbital of O, r²SCAN's isotropic part there was 50% too large, and HSE06's 4%. At a Zn with spin in its d shell, the core's term that is left out can exceed the isotropic coupling. In six defects' cells in r²SCAN, four k-points moved the largest isotropic coupling by at most 3%, though in three the gap closed, so a larger cell, which wasn't tried, might not hold the electron so. LAK's and HSE06's values are at r²SCAN's structure, and would differ at their own. No second code has repeated a film.", "lab_check": "Against the largest principal values at ten nuclei, of interstitial Zn in ZnSe, H in CaF₂, muonium in MgO and the radicals ZnH, GaO and InO, HSE06's median miss was 5%, with eight within 30%, which passes our bars of 15% and three quarters. r²SCAN's was 5%, and LAK's 6%. But the only Ga and In among them, in GaO and InO, were 46 and 68% too small in HSE06, 30 and 44% in r²SCAN, and 10 and 12% in LAK. We found no measured coupling of a vacancy, or in a film.", "series": "Hyperfine couplings: oxygen vacancies in amorphous In–Ga oxide (In:Ga = 1:2)", "cell": {"name": "cell 4, site 116", "atoms_with_no_defect": "In24 Ga48 O108", "side_Å": 13.1, "film's_density_g/cm³": 5.82}, "charge": "+1", "metals_about_the_vacant_site_in_the_perfect_film": "InGa2", "atoms_within_4_Å_of_the_defect_or_described_below,_by_their_numbers_in_this_cell,_xyz_in_Å": "the vacant site: 0.00 0.00 0.00; In 22: -0.76 -0.08 -1.93; Ga 69: 1.61 1.54 0.58; O 79: -0.33 -2.18 0.91; O 136: 1.63 0.19 1.79; Ga 24: 0.40 -1.09 2.14; O 127: 2.56 1.15 -0.95; In 18: 0.71 -2.92 -0.77; O 109: 0.44 1.59 -2.69; O 175: 0.60 3.01 0.81; O 95: 2.63 -1.95 0.04; O 102: -2.80 -1.72 -0.11; O 170: 1.97 -0.68 -2.68; O 157: -0.96 -2.49 -2.11; O 91: -2.76 0.50 -2.06; Ga 31: 3.30 -0.61 -1.15; O 167: -0.73 -0.55 3.43; In 3: -2.28 -2.64 1.67; O 151: -1.39 3.38 -1.39; In 10: -2.99 -3.28 -1.48", "about_this_form": ["A wider search in r²SCAN has since found a lower form at this site and charge."], "electrons": "one more than O²⁻, OH⁻, H⁻ and H₂ need", "energy_over_the_mean_of_the_two_neighbouring_charges'_forms_in_HSE06_in_dft,_which_is_positive_if_this_form_is_never_the_stable_one_eV": 0.6, "spin's_spread": {"r²SCAN": 0.025, "LAK": 0.024, "HSE06": 0.02}, "atom_with_the_most_spin_in_its_sphere": {"r²SCAN": "In 22", "LAK": "In 22", "HSE06": "In 22"}, "nuclei,_which_are_any_H_and_the_atoms_with_the_most_spin_or_contact_density": [{"nucleus": "¹¹⁵In of atom 22", "neighbours": "O at 2.09, 2.18, 2.20 and 2.42 Å; nearest metal Ga at 3.09 Å", "from_the_defect_Å": 2.07, "in_the_perfect_film": "O at 2.05, 2.09, 2.14, 2.25 and 2.25 Å; nearest metal Ga at 3.04 Å", "moved_from_there_Å": 0.06, "spin_in_s,_p_and_d": {"r²SCAN": "0.197 0.086 -0.002", "LAK": "0.208 0.089 -0.005", "HSE06": "0.228 0.084 0.001"}, "isotropic_coupling_MHz": {"r²SCAN": 6219, "LAK": 6302, "HSE06": 6527}, "principal_values_MHz": {"r²SCAN": [6133, 6137, 6386], "LAK": [6209, 6215, 6481], "HSE06": [6437, 6442, 6703]}}, {"nucleus": "¹⁷O of atom 157", "neighbours_(and_how_many_O_each_metal_has)": "Ga at 1.91 Å (4 O), In at 2.18 Å (5 O), In at 2.27 Å (6 O), In at 2.42 Å (4 O)", "from_the_defect_Å": 3.4, "in_the_perfect_film": "Ga at 1.93 Å (4 O), In at 2.17 Å (5 O), In at 2.25 Å (5 O), In at 2.37 Å (6 O)", "moved_from_there_Å": 0.14, "spin_in_s,_p_and_d": {"r²SCAN": "0.008 0.051 0.000", "LAK": "0.007 0.053 0.000", "HSE06": "0.008 0.052 0.000"}, "isotropic_coupling_MHz": {"r²SCAN": -68.0, "LAK": -69.0, "HSE06": -72.4}, "principal_values_MHz": {"r²SCAN": [-57.6, -57.9, -88.4], "LAK": [-59.2, -59.3, -88.4], "HSE06": [-61.4, -62.0, -93.8]}}, {"nucleus": "¹⁷O of atom 109", "neighbours_(and_how_many_O_each_metal_has)": "Ga at 1.82 Å (4 O), Ga at 1.83 Å (4 O), In at 2.20 Å (4 O)", "from_the_defect_Å": 3.16, "in_the_perfect_film": "Ga at 1.84 Å (4 O), Ga at 1.85 Å (4 O), In at 2.14 Å (5 O)", "moved_from_there_Å": 0.13, "spin_in_s,_p_and_d": {"r²SCAN": "0.008 0.044 0.000", "LAK": "0.008 0.047 0.000", "HSE06": "0.008 0.045 0.000"}, "isotropic_coupling_MHz": {"r²SCAN": -70.0, "LAK": -71.1, "HSE06": -71.9}, "principal_values_MHz": {"r²SCAN": [-61.2, -61.2, -87.7], "LAK": [-62.1, -62.5, -88.5], "HSE06": [-62.7, -62.7, -90.2]}}, {"nucleus": "¹¹⁵In of atom 18", "neighbours": "O at 2.10, 2.11, 2.12, 2.18 and 2.29 Å; nearest metal Ga at 3.22 Å", "from_the_defect_Å": 3.1, "in_the_perfect_film": "O at 2.09, 2.11, 2.14, 2.17 and 2.29 Å; nearest metal In at 3.16 Å", "moved_from_there_Å": 0.08, "spin_in_s,_p_and_d": {"r²SCAN": "0.005 0.001 0.001", "LAK": "0.004 0.000 0.001", "HSE06": "0.005 0.001 0.001"}, "isotropic_coupling_MHz": {"r²SCAN": 149, "LAK": 110, "HSE06": 145}, "principal_values_MHz": {"r²SCAN": [145, 146, 155], "LAK": [106, 108, 117], "HSE06": [141, 142, 153]}}, {"nucleus": "¹¹⁵In of atom 10", "neighbours": "O at 2.08, 2.09, 2.21, 2.27, 2.27 and 2.41 Å; nearest metal Ga at 3.09 Å", "from_the_defect_Å": 4.67, "in_the_perfect_film": "O at 2.09, 2.09, 2.20, 2.26, 2.32 and 2.37 Å; nearest metal Ga at 3.10 Å", "moved_from_there_Å": 0.12, "spin_in_s,_p_and_d": {"r²SCAN": "0.003 0.001 0.001", "LAK": "0.002 0.000 0.001", "HSE06": "0.003 0.001 0.001"}, "isotropic_coupling_MHz": {"r²SCAN": 83.6, "LAK": 68.7, "HSE06": 78.8}, "principal_values_MHz": {"r²SCAN": [82.2, 82.8, 85.6], "LAK": [67.4, 68.1, 70.8], "HSE06": [77.4, 77.9, 81.1]}}, {"nucleus": "¹¹⁵In of atom 3", "neighbours": "O at 2.06, 2.10, 2.14, 2.15 and 2.16 Å; nearest metal Ga at 3.13 Å", "from_the_defect_Å": 3.86, "in_the_perfect_film": "O at 2.08, 2.11, 2.14, 2.14 and 2.22 Å; nearest metal Ga at 3.09 Å", "moved_from_there_Å": 0.18, "spin_in_s,_p_and_d": {"r²SCAN": "0.002 0.000 0.000", "LAK": "0.002 0.000 0.000", "HSE06": "0.002 0.000 0.000"}, "isotropic_coupling_MHz": {"r²SCAN": 73.5, "LAK": 57.1, "HSE06": 64.5}, "principal_values_MHz": {"r²SCAN": [72.8, 73.2, 74.5], "LAK": [56.3, 56.8, 58.1], "HSE06": [63.8, 64.2, 65.6]}}], "ESR_pattern's_standard_deviation_mT": {"whole": {"r²SCAN": 638.6, "LAK": 646.9, "HSE06": 670.2}, "without_the_nucleus_that_adds_most": {"r²SCAN": 21.4, "LAK": 16.4, "HSE06": 19.6}}, "run_times": ["r²SCAN single point with spin, and hyperfine couplings, in VASP (179 atoms): 1,521 s on 16 vCPUs (Intel Xeon).", "LAK single point with spin, and hyperfine couplings, in VASP (179 atoms): 1,946 s on 16 vCPUs (AMD EPYC).", "HSE06 single point with spin, and hyperfine couplings, in VASP (179 atoms): 4,494 s on 32 vCPUs (AMD EPYC)."]}